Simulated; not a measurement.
{"formula": "BaCa(BO3)F", "space_group": "Cm", "property": "Raman spectrum", "method": {"name": "harmonic modes at Γ, from force constants, Born charges and Raman tensors by perturbation theory in r²SCAN, with Placzek's formula for a powder's areas at 532 nm and 300 K, off resonance", "program": "The DFT code, with our own scripts for the modes, their symmetries and their areas", "known_error": "In our tests on 40 insulators, half of 110 measured Raman lines were met within 1.4%, and nine in ten within 7%; the line of largest area was the one that is measured strongest in 8 of 10 crystals (whose spectra we took from memory), and no efficiency was set against a measured one."}, "notes": ["Strongest means of largest area. Widths aren't calculated, and a narrow line may stand taller.", "Only a few kinds of bond are examined in naming a mode's motion, so it may also stretch others.", "Stability away from Γ wasn't calculated.", "The remaining notes are on the crystal's structure and ground state.", "The gap in r²SCAN is typically 20 to 30% too narrow, by our tests."], "caution": "Some of these results are doubtful; see the notes after them.", "values": {"lines_allowed_by_symmetry": 60, "strongest_line_cm-1": 189, "strongest_line_percent_of_area": 14, "strongest_line_efficiency_1e-9_per_cm_per_sr": 14, "total_efficiency_1e-9_per_cm_per_sr": 100, "lines": [{"frequency_cm-1": 44, "symmetry": "A″", "area_percent_of_strongest": null, "kinetic_energy_and_motion": "Ba 79%, F 18%"}, {"frequency_cm-1": 64, "symmetry": "A″", "area_percent_of_strongest": 6, "kinetic_energy_and_motion": "Ba 84%"}, {"frequency_cm-1": 70, "symmetry": "A′", "area_percent_of_strongest": 34, "kinetic_energy_and_motion": "Ba 86%"}, {"frequency_cm-1": 74, "symmetry": "A′", "area_percent_of_strongest": 17, "kinetic_energy_and_motion": "Ba 64%, F 17%"}, {"frequency_cm-1": 86, "symmetry": "A″", "area_percent_of_strongest": 3, "kinetic_energy_and_motion": "Ba 65%, F 24%"}, {"frequency_cm-1": 98, "symmetry": "A′", "area_percent_of_strongest": 5, "kinetic_energy_and_motion": "Ba 68%, F 17%"}, {"frequency_cm-1": 100, "symmetry": "A″", "area_percent_of_strongest": 11, "kinetic_energy_and_motion": "Ba 47%, F 33%"}, {"frequency_cm-1": 105, "symmetry": "A′", "area_percent_of_strongest": 8, "kinetic_energy_and_motion": "Ba 53%, O 22%"}, {"frequency_cm-1": 112, "symmetry": "A′", "area_percent_of_strongest": 10, "kinetic_energy_and_motion": "F 49%, Ba 33%"}, {"frequency_cm-1": 118, "symmetry": "A″", "area_percent_of_strongest": 5, "kinetic_energy_and_motion": "F 51%, Ca 21%, O 19%"}, {"frequency_cm-1": 120, "symmetry": "A′", "area_percent_of_strongest": 14, "kinetic_energy_and_motion": "O 33%, Ca 29%, F 27%"}, {"frequency_cm-1": 124, "symmetry": "A′", "area_percent_of_strongest": 4, "kinetic_energy_and_motion": "Ba 31%, O 28%, F 24%"}, {"frequency_cm-1": 130, "symmetry": "A″", "area_percent_of_strongest": 7, "kinetic_energy_and_motion": "O 49%, F 17%"}, {"frequency_cm-1": 138, "symmetry": "A″", "area_percent_of_strongest": 8, "kinetic_energy_and_motion": "F 39%, O 26%, Ca 24%"}, {"frequency_cm-1": 143, "symmetry": "A′", "area_percent_of_strongest": 4, "kinetic_energy_and_motion": "O 47%, Ba 19%, F 17%"}, {"frequency_cm-1": 150, "symmetry": "A″", "area_percent_of_strongest": 8, "kinetic_energy_and_motion": "F 56%, O 30%"}, {"frequency_cm-1": 151, "symmetry": "A′", "area_percent_of_strongest": 9, "kinetic_energy_and_motion": "F 61%, O 16%"}, {"frequency_cm-1": 154, "symmetry": "A″", "area_percent_of_strongest": 19, "kinetic_energy_and_motion": "O 51%, F 27%"}, {"frequency_cm-1": 162, "symmetry": "A″", "area_percent_of_strongest": 76, "kinetic_energy_and_motion": "O 61%, Ca 18%"}, {"frequency_cm-1": 174, "symmetry": "A′", "area_percent_of_strongest": 54, "kinetic_energy_and_motion": "O 37%, F 36%, Ca 21%"}, {"frequency_cm-1": 180, "symmetry": "A″", "area_percent_of_strongest": 29, "kinetic_energy_and_motion": "O 82%; turns BO₃ groups"}, {"frequency_cm-1": 182, "symmetry": "A″", "area_percent_of_strongest": 70, "kinetic_energy_and_motion": "O 83%; turns BO₃ groups"}, {"frequency_cm-1": 189, "symmetry": "A′", "area_percent_of_strongest": 100, "kinetic_energy_and_motion": "O 88%; turns BO₃ groups"}, {"frequency_cm-1": 191, "symmetry": "A′", "area_percent_of_strongest": 9, "kinetic_energy_and_motion": "Ca 37%, O 36%, F 17%"}, {"frequency_cm-1": 202, "symmetry": "A′", "area_percent_of_strongest": 3, "kinetic_energy_and_motion": "O 60%, Ca 28%; turns BO₃ groups"}, {"frequency_cm-1": 208, "symmetry": "A′", "area_percent_of_strongest": 13, "kinetic_energy_and_motion": "O 59%, Ca 17%, F 17%"}, {"frequency_cm-1": 209, "symmetry": "A″", "area_percent_of_strongest": 18, "kinetic_energy_and_motion": "O 65%, Ca 23%; turns BO₃ groups"}, {"frequency_cm-1": 243, "symmetry": "A′", "area_percent_of_strongest": 3, "kinetic_energy_and_motion": "Ca 38%, O 27%, F 24%"}, {"frequency_cm-1": 254, "symmetry": "A″", "area_percent_of_strongest": "<1", "kinetic_energy_and_motion": "Ca 46%, O 33%"}, {"frequency_cm-1": 262, "symmetry": "A′", "area_percent_of_strongest": 21, "kinetic_energy_and_motion": "O 48%, Ca 41%"}, {"frequency_cm-1": 269, "symmetry": "A′", "area_percent_of_strongest": 3, "kinetic_energy_and_motion": "O 43%, Ca 41%"}, {"frequency_cm-1": 271, "symmetry": "A″", "area_percent_of_strongest": 8, "kinetic_energy_and_motion": "O 62%, Ca 30%"}, {"frequency_cm-1": 285, "symmetry": "A′", "area_percent_of_strongest": 8, "kinetic_energy_and_motion": "O 67%, Ca 20%"}, {"frequency_cm-1": 289, "symmetry": "A″", "area_percent_of_strongest": 7, "kinetic_energy_and_motion": "O 53%, Ca 33%; shifts BO₃ groups"}, {"frequency_cm-1": 293, "symmetry": "A″", "area_percent_of_strongest": 3, "kinetic_energy_and_motion": "O 48%, Ca 38%"}, {"frequency_cm-1": 295, "symmetry": "A′", "area_percent_of_strongest": 2, "kinetic_energy_and_motion": "O 58%, Ca 35%"}, {"frequency_cm-1": 297, "symmetry": "A″", "area_percent_of_strongest": 14, "kinetic_energy_and_motion": "O 54%, Ca 39%"}, {"frequency_cm-1": 317, "symmetry": "A″", "area_percent_of_strongest": 2, "kinetic_energy_and_motion": "O 56%, Ca 38%"}, {"frequency_cm-1": 343, "symmetry": "A′", "area_percent_of_strongest": "<1", "kinetic_energy_and_motion": "O 65%, Ca 31%"}, {"frequency_cm-1": 434, "symmetry": "A′", "area_percent_of_strongest": "<1", "kinetic_energy_and_motion": "F 71%, Ca 28%"}, {"frequency_cm-1": 454, "symmetry": "A″", "area_percent_of_strongest": "<1", "kinetic_energy_and_motion": "F 71%, Ca 29%"}, {"frequency_cm-1": 455, "symmetry": "A′", "area_percent_of_strongest": "<1", "kinetic_energy_and_motion": "F 71%, Ca 29%"}, {"frequency_cm-1": 585, "symmetry": "A′", "area_percent_of_strongest": 5, "kinetic_energy_and_motion": "O 89%; bends BO₃ groups"}, {"frequency_cm-1": 595, "symmetry": "A″", "area_percent_of_strongest": 7, "kinetic_energy_and_motion": "O 92%; bends BO₃ groups"}, {"frequency_cm-1": 603, "symmetry": "A″", "area_percent_of_strongest": 3, "kinetic_energy_and_motion": "O 90%; bends BO₃ groups"}, {"frequency_cm-1": 611, "symmetry": "A′", "area_percent_of_strongest": "<1", "kinetic_energy_and_motion": "O 94%; bends BO₃ groups"}, {"frequency_cm-1": 613, "symmetry": "A′", "area_percent_of_strongest": 5, "kinetic_energy_and_motion": "O 94%; bends BO₃ groups"}, {"frequency_cm-1": 633, "symmetry": "A″", "area_percent_of_strongest": "<1", "kinetic_energy_and_motion": "O 96%; bends BO₃ groups"}, {"frequency_cm-1": 741, "symmetry": "A″", "area_percent_of_strongest": "<1", "kinetic_energy_and_motion": "B 79%, O 21%; bends BO₃ groups"}, {"frequency_cm-1": 741, "symmetry": "A′", "area_percent_of_strongest": "<1", "kinetic_energy_and_motion": "B 79%, O 21%; bends BO₃ groups"}, {"frequency_cm-1": 765, "symmetry": "A′", "area_percent_of_strongest": 1, "kinetic_energy_and_motion": "B 82%, O 18%; bends BO₃ groups"}, {"frequency_cm-1": 900, "symmetry": "A″", "area_percent_of_strongest": "<1", "kinetic_energy_and_motion": "O 100%; stretches B–O symmetrically"}, {"frequency_cm-1": 908, "symmetry": "A′", "area_percent_of_strongest": 70, "kinetic_energy_and_motion": "O 100%; stretches B–O symmetrically"}, {"frequency_cm-1": 944, "symmetry": "A′", "area_percent_of_strongest": 20, "kinetic_energy_and_motion": "O 99%; stretches B–O symmetrically"}, {"frequency_cm-1": 1222, "symmetry": "A″", "area_percent_of_strongest": 2, "kinetic_energy_and_motion": "B 77%, O 23%; stretches B–O antisymmetrically"}, {"frequency_cm-1": 1224, "symmetry": "A′", "area_percent_of_strongest": 2, "kinetic_energy_and_motion": "B 76%, O 24%; stretches B–O antisymmetrically"}, {"frequency_cm-1": 1254, "symmetry": "A′", "area_percent_of_strongest": 1, "kinetic_energy_and_motion": "B 74%, O 26%; stretches B–O antisymmetrically"}, {"frequency_cm-1": 1260, "symmetry": "A″", "area_percent_of_strongest": 1, "kinetic_energy_and_motion": "B 74%, O 26%; stretches B–O antisymmetrically"}, {"frequency_cm-1": 1280, "symmetry": "A′", "area_percent_of_strongest": 2, "kinetic_energy_and_motion": "B 73%, O 26%; stretches B–O antisymmetrically"}, {"frequency_cm-1": 1293, "symmetry": "A″", "area_percent_of_strongest": 2, "kinetic_energy_and_motion": "B 72%, O 27%; stretches B–O antisymmetrically"}], "optical_modes_by_where_symmetry_allows_them": {"Raman and infrared": "32A′ + 28A″"}, "mean_electronic_permittivity": 2.81}, "structure": {"cell": {"a": 8.765, "b": 15.895, "c": 4.416, "beta": 90.7}, "sites": [["Ba", "2a", 0, 0, 0], ["Ba", "4b", 0.0787, 0.3493, 0.9376], ["Ca", "2a", 0.3355, 0, 0.4915], ["Ca", "4b", 0.4087, 0.3056, 0.438], ["B", "2a", 0.7094, 0, 0.4642], ["B", "4b", 0.2192, 0.1629, 0.4529], ["O", "2a", 0.5911, 0, 0.6681], ["O", "4b", 0.1203, 0.0951, 0.4675], ["O", "4b", 0.1611, 0.244, 0.4469], ["O", "4b", 0.2696, 0.4252, 0.3634], ["O", "4b", 0.3756, 0.1508, 0.445], ["F", "2a", 0.3102, 0, 0.9904], ["F", "4b", 0.4001, 0.3069, 0.9365]], "relaxed_in": "r²SCAN", "starting_structure": "a calculated one from the Alexandria database"}, "ground_state": {"method": "r²SCAN", "program": "dft", "energy_above_hull_meV_per_atom": 7, "magnetic_order": "none"}, "notes_on_the_results": {"notes": ["Its lines under 50 cm⁻¹ aren't counted among the strongest, in the shares or in the efficiencies. They lie close to the laser's own line, and their areas go nearly as the inverse square of an unsure frequency. As calculated, and in percent of the strongest line above 50 cm⁻¹, the area is 4 at 44 cm⁻¹.", "The line at 162 cm⁻¹ is 76% as strong as the strongest, so the calculation's error could make them change places.", "In the vibration at 189 cm⁻¹, with the largest move of an atom taken as 0.1 Å, the first-order changes of length include −0.01 to +0.03 Å for Ca–O (2.28 to 2.48 Å long, and changing most at 2.36) and −0.08 to +0.08 Å for Ba–O (2.68 to 3.00 Å long, and changing most at 2.79).", "For the three strongest lines above 50 cm⁻¹, the sites with at least 15% of the kinetic energy are: O5 (50%) and O2 (21%) in the A′ line at 189 cm⁻¹; O4 (30%) and O2 (22%) in the A″ line at 162 cm⁻¹; O4 (45%) and O3 (15%) in the A″ line at 182 cm⁻¹. An element's sites are numbered in the structure's order.", "Polar modes are given at their transverse frequencies, with only the Raman area that is scattered within about 15 cm⁻¹ of those. Their longitudinal and oblique waves scatter at other frequencies, up to 1324 cm⁻¹, and are left out of the lines, the total and the shares."]}, "run_times": {"this_property": ["r²SCAN DFPT Γ-point phonons, permittivity and Born charges with their ground state (21 atoms, 32 k-points, further k-points of its own for the field's response): 55 s on 16 vCPUs (AMD EPYC).", "r²SCAN DFPT Raman tensors and χ⁽²⁾ with their ground state (21 atoms, 16 k-points, 45-point k-mesh for the density and further k-points of its own for the field's response): 86 s on 16 vCPUs (AMD EPYC).", "Together these used 38 vCPU-minutes."]}}